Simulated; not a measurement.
{"formula": "Sr2MnPt3Sb4", "space_group": "P-4m2", "property": "orbital make-up of the electronic states", "method": {"name": "r²SCAN, with Löwdin's projections of the states", "program": "our DFT code", "known_error": "In our tests on 61 crystals, our DFT code and VASP agreed within 0.05 eV on a centre and 1 point on a share nine times in ten, but another choice of orbitals often changes a share by 10 to 60% of itself, and typically moves a centre by 0.1 eV, or by 0.3 for an early metal's d and 0.7 for a metal's p."}, "notes": ["Our DFT code projects the states on free atoms' orbitals, made orthogonal by Löwdin's method, and our own script averages over energy, so counts and shares are approximate.", "A shell's centre is the mean energy of the middle 80% of its filled states, over all its element's atoms, and its marks are the means around their 10% and 90% points. Its count includes its share of the bonds, so a formally empty shell has one too.", "Energies are from the Fermi level, and states are counted down to −12 eV, or −17 for Sb 5s and Sb 5p. A shell may have gaps between its marks, so its centre is a mean and needn't be a level. Weight in a distant band can pull a mark far out, and the centre too.", "Densities of states are of both spins, and are converged to about 5%, except beside narrow peaks and in dips. Those at the Fermi level are averaged over about 0.1 eV, so beside a steep edge they take in its tail.", "The rest of the states lies in shells that aren't named, such as most elements' outer s, or in no orbital, as between the atoms. Most metals' empty p shells aren't projected on, so their neighbours' counts and shares take in part of that weight.", "The empty d shell of Sr is projected on for the shares, and not for the counts.", "The d shell of Sr is wide enough to take in part of the neighbours' states, so its weight at the Fermi level can be too high.", "These states are calculated without spin–orbit coupling, which would split Pt 5d and Sb 5p.", "The remaining notes are on the crystal's structure and ground state.", "r²SCAN can give a metal moments that are too large, or that the real one lacks, and can choose the wrong order."], "structure": {"cell": {"a": 4.632, "c": 11.015}, "sites": [["Sr", "2g", 0, 0.5, 0.2485], ["Mn", "1a", 0, 0, 0], ["Pt", "1b", 0.5, 0.5, 0], ["Pt", "2g", 0, 0.5, 0.6237], ["Sb", "1c", 0.5, 0.5, 0.5], ["Sb", "1d", 0, 0, 0.5], ["Sb", "2g", 0, 0.5, 0.866]], "relaxed_in": "r²SCAN", "starting_structure": "a calculated one from the Alexandria database"}, "values": {"filled_shells": {"Mn 3d": {"electrons_per_atom": 5.5, "centre_eV": -3.45, "lower_mark_eV": -4.6, "upper_mark_eV": -1.5}, "Pt 5d": {"electrons_per_atom": 9.2, "centre_eV": -3.55, "lower_mark_eV": -5.3, "upper_mark_eV": -1.6}, "Sb 5s": {"electrons_per_atom": 1.7, "centre_eV": -9.89, "lower_mark_eV": -11.7, "upper_mark_eV": -3.5}, "Sb 5p": {"electrons_per_atom": 3.8, "centre_eV": -3.67, "lower_mark_eV": -6.2, "upper_mark_eV": -0.8}}, "states_at_the_fermi_level_per_eV_per_atom": 0.31, "mean_states_per_eV_per_atom_in_ranges_from_the_fermi_level": {"−1.5 to 0 eV": 0.52, "−0.3 to 0 eV": 0.39, "0 to 0.3 eV": 0.27, "0 to 1.5 eV": 0.38}, "shares_at_the_fermi_level_percent": {"Sb 5p": 38, "Pt 5d": 25, "Mn 3d": 12, "Sr 4d": 12, "Sb 5s": 4, "the rest": 9}, "states_at_the_fermi_level_per_eV_per_atom_of_its_element": {"Sr 4d": 0.18, "Mn 3d": 0.37, "Pt 5d": 0.25, "Sb 5s": 0.034, "Sb 5p": 0.3}}, "ground_state": {"method": "r²SCAN", "program": "our DFT code", "energy_above_hull_meV_per_atom": 57, "magnetic_order": "ferromagnetic"}, "notes_on_the_results": {"notes": ["Within 1.5 eV of the Fermi level the density of states, per eV and atom and averaged over about 0.1 eV, is highest (0.70) at −1.30 eV. Within 1.5 eV of the Fermi level it is lowest (0.21) at +0.35 eV."]}, "run_times": {"this_property": ["Our DFT code, r²SCAN single point with density of states, 2 runs (10 atoms, 256 k-points, 1,176-point k-mesh for the density of states, spin-polarised): 96 s to 1.7 min each on 16 vCPUs (AMD EPYC).", "Of these, the runs added for the analysis of the shells (methods run: r²SCAN) used 28 vCPU-minutes.", "Of these, the runs added for the analysis of the Fermi level (methods run: r²SCAN) used 26 vCPU-minutes.", "A calculation may also rest on runs that weren't added for it."]}}